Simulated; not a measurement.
{"formula": "Mg5Pt6Zn", "space_group": "Cmmm", "property": "relaxed structure and formation energy", "method": {"name": "r²SCAN", "program": "our DFT code", "known_error": "On alloys and other crystals with few anions or none in our tests, it missed measured formation enthalpies by 0.05 eV per atom and volumes by 1.5% on average. Its competing phases and elements may have used any of our builds. Put on one zero, their energies agreed within 0.13 meV per atom in nine of ten, but about one magnetic run in fifty ended in another state."}, "notes": ["A learned potential took the relaxation's first steps, and DFT finished it. No distortion of lower symmetry was looked for, except any that an order of spins or orbitals brings, so the crystal may be unstable against one.", "The values with spin–orbit coupling rest on a further run, with no atom moved. All the others leave it out. In our tests on six compounds, our DFT code and VASP differed by 0.01 eV per atom on average in the coupling's effect on the formation energy.", "The hull is built from a list of measured and predicted phases of these elements, in the same method. Most of those were relaxed by a learned potential and then loosely by DFT, which in a few left the potential's cell as it was.", "In our tests the cohesive energies of 22 transition metals missed by 0.4 eV per atom on average, and a compound carries its elements' errors in proportion.", "The states at the Fermi level are averaged over about 0.1 eV.", "A label such as Mg1 counts that element's sites, in the structure's order.", "The formation energy is relative to hcp Mg, fcc Pt and hcp Zn.", "Our list of phases has no other structure of this formula, so none was compared."], "values": {"formation_energy_eV_per_atom": -0.869, "energy_above_hull_meV_per_atom": 0, "cohesive_energy_eV_per_atom": 4.54, "band_gap_eV": 0.0, "states_at_fermi_level_per_eV_per_atom": 0.2, "unenhanced_sommerfeld_coefficient_mJ_per_K2_per_mol_of_atoms": 0.48, "density_g_per_cm3": 12.36, "volume_Å3_per_atom": 15.2, "magnetic_order": "none", "formation_energy_with_spin_orbit_eV_per_atom": -0.83, "band_gap_with_spin_orbit_eV": 0.0, "states_at_fermi_level_with_spin_orbit_per_eV_per_atom": 0.21, "dimensions_of_bonding": 3, "is_polar": false, "nearest_neighbours_Å": {"Mg–Pt": 2.69, "Pt–Zn": 2.69}, "neighbours": {"Mg1": "8 Pt (4 at 2.72 and 4 at 2.74 Å) and 4 Mg at 2.95 Å [cuboctahedron]", "Mg2": "8 Pt at 2.74 Å and 4 Mg (2 at 2.94 and 2 at 2.95 Å) [cuboctahedron]", "Mg3": "8 Pt (2 at 2.69, 4 at 2.70 and 2 at 2.73 Å), 2 Zn at 2.94 Å and 2 Mg at 2.98 Å [cuboctahedron]", "Pt1": "6 Mg (2 at 2.69 and 4 at 2.74 Å), 2 Zn at 2.70 Å and 4 Pt at 2.94 Å [cuboctahedron]", "Pt2": "1 Zn at 2.69 Å, 7 Mg at 2.70 to 2.74 Å and 4 Pt (2 at 2.94 and 2 at 2.97 Å) [cuboctahedron]", "Zn": "8 Pt (4 at 2.69 and 4 at 2.70 Å) and 4 Mg at 2.94 Å [cuboctahedron]"}, "lowest_mixture_of_other_formulas": [{"formula": "Mg3Pt4Zn", "space_group": "I4/mmm", "share_of_atoms": 0.667, "formation_energy_eV_per_atom": -0.847, "structure_is_from": "Alexandria"}, {"formula": "MgPt", "space_group": "P4/mmm", "share_of_atoms": 0.333, "formation_energy_eV_per_atom": -0.912, "structure_is_by_analogy": true}], "energy_above_that_mixture_meV_per_atom": 0}, "structure": {"cell": {"a": 4.174, "b": 12.519, "c": 6.98}, "sites": [["Mg", "2a", 0, 0, 0], ["Mg", "4i", 0, 0.3329, 0], ["Mg", "4j", 0, 0.3349, 0.5], ["Pt", "4l", 0, 0.5, 0.2545], ["Pt", "8n", 0, 0.1653, 0.2536], ["Zn", "2d", 0, 0, 0.5]], "relaxed_in": "r²SCAN", "before_relaxation": {"source": "a guess, made by putting other elements into another crystal's structure, and relaxing or resizing it with learned potentials", "space_group": "Cmmm", "cell": {"a": 4.187, "b": 12.554, "c": 6.945}, "sites": [["Mg", "2a", 0, 0, 0], ["Mg", "4i", 0, 0.3329, 0], ["Mg", "4j", 0, 0.3343, 0.5], ["Pt", "4l", 0, 0.5, 0.2556], ["Pt", "8n", 0, 0.1649, 0.2538], ["Zn", "2d", 0, 0, 0.5]]}}, "notes_on_the_results": {"notes": ["The relaxed crystal is itself among the listed phases, one built by analogy with a form of Mg₅Pt₆Cd.", "No lower state came from starting with parallel spins."]}, "run_times": {"relaxation_and_ground_state": ["The learned potential PET-MAD, first guess at the structure, which DFT may not use (12 atoms): 9 s on 4 vCPUs (Intel Xeon).", "Our DFT code, r²SCAN single point, 5 runs (12 atoms): from 9 s (48 k-points, spin-polarised) to 24 s (480 k-points) on 4 vCPUs (AMD EPYC), summing to 85 s.", "Our DFT code, r²SCAN relaxation, 2 runs (12 atoms, 5 steps): 11 s (216 k-points) and 17 s (480 k-points) on 16 vCPUs (AMD EPYC).", "Our DFT code, r²SCAN single point with band energies (12 atoms, 240 k-points, bands at 208 k-points): 14 s on 16 vCPUs (AMD EPYC).", "Our DFT code, r²SCAN single point with density of states (12 atoms, 144 k-points, 1,152-point k-mesh for the density of states): 11 s on 16 vCPUs (AMD EPYC).", "Our DFT code, r²SCAN+SOC single point with density of states (12 atoms, 144 k-points, 1,152-point k-mesh for the density of states): 30 s on 16 vCPUs (AMD EPYC).", "Together these used 28 vCPU-minutes."]}}